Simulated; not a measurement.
{"series": "decomposition of an adsorbed fragment, as the crystal changes (reaction: AsH* → As* + H*; face: (001)-2×1; cover of the other sites: none; site: the two atoms of one dimer, bridged)", "what_changes": "the crystal", "about": "These values are gathered from the members' own records, and the series may have further members that aren't given here. A pair of members is compared in the methods that have both. The methods disagree on it if two put it in opposite orders, each by more than any stated margin, and it's otherwise too close to tell if one is within that margin. Signs are counted likewise. A percentage is null where the mean size is within the margin. Agreement between methods doesn't show that they're right.", "quantities": [{"quantity": "the barrier from the lowest earlier minimum on the surface to the saddle, in eV", "methods_and_checks": ["Plane-wave PAW DFT on slabs in the DFT code, with no zero-point terms. A learned potential proposed the structures, r²SCAN+rVV10 converged them, and any other method is a single point on those. This sort of step missed our check against measurements. Against a barrier that we estimated from the measured lifetime of SiH₃ on Si(001) and an assumed prefactor, with zero-point terms added and the lowest of our mechanisms, r²SCAN+rVV10 was 0.34 eV too low (36% of its size). On the same structures the error was 0.34 eV (37%) in HSE06-D3(BJ), 0.53 eV (56%) in rev-vdW-DF2, 0.40 eV (43%) in RPBE. RPBE has no dispersion term, so can put a state that dispersion binds, as it does a large adsorbed molecule, far too high. The methods' agreement is therefore also counted without it."], "members": [{"member": "Ge, bridging the two atoms of one dimer (Ge and Ge)", "r²SCAN+rVV10": 1.05, "HSE06-D3(BJ)": 1.21, "rev-vdW-DF2": 1.02, "RPBE": 1.07}, {"member": "Si, bridging the two atoms of one dimer (Si and Si)", "note": "Its own record lists a doubt.", "r²SCAN+rVV10": 0.64, "HSE06-D3(BJ)": 0.8, "rev-vdW-DF2": 0.59, "RPBE": 0.62}], "agreement": {"margin": 0.03, "all methods but RPBE": {"on_each_member's_sign": {"agree": 2, "disagree": 0}, "on_each_pair's_order": {"agree": 1, "disagree": 0}}, "all methods": {"on_each_member's_sign": {"agree": 2, "disagree": 0}, "on_each_pair's_order": {"agree": 1, "disagree": 0}}, "HSE06-D3(BJ) against r²SCAN+rVV10": {"on_each_member's_sign": {"agree": 2, "disagree": 0}, "on_each_pair's_order": {"agree": 1, "disagree": 0}, "mean_difference": 0.16, "mean_absolute_difference_as_percent_of_the_mean_size": 18.9, "mean_absolute_difference_in_changes_between_members_as_percent_of_their_mean_size": 0.0}, "rev-vdW-DF2 against r²SCAN+rVV10": {"on_each_member's_sign": {"agree": 2, "disagree": 0}, "on_each_pair's_order": {"agree": 1, "disagree": 0}, "mean_difference": -0.04, "mean_absolute_difference_as_percent_of_the_mean_size": 4.7, "mean_absolute_difference_in_changes_between_members_as_percent_of_their_mean_size": 4.9}, "RPBE against r²SCAN+rVV10": {"on_each_member's_sign": {"agree": 2, "disagree": 0}, "on_each_pair's_order": {"agree": 1, "disagree": 0}, "mean_difference": 0.0, "mean_absolute_difference_as_percent_of_the_mean_size": 2.4, "mean_absolute_difference_in_changes_between_members_as_percent_of_their_mean_size": 9.8}}}, {"quantity": "the largest rise on the whole way from the reactants to the products, any desorption included, in eV", "methods_and_checks": ["Plane-wave PAW DFT on slabs in the DFT code, with no zero-point terms. A learned potential proposed the structures, r²SCAN+rVV10 converged them, and any other method is a single point on those. This sort of step missed our check against measurements. Against a barrier that we estimated from the measured lifetime of SiH₃ on Si(001) and an assumed prefactor, with zero-point terms added and the lowest of our mechanisms, r²SCAN+rVV10 was 0.34 eV too low (36% of its size). On the same structures the error was 0.34 eV (37%) in HSE06-D3(BJ), 0.53 eV (56%) in rev-vdW-DF2, 0.40 eV (43%) in RPBE. RPBE has no dispersion term, so can put a state that dispersion binds, as it does a large adsorbed molecule, far too high. The methods' agreement is therefore also counted without it."], "members": [{"member": "Ge, bridging the two atoms of one dimer (Ge and Ge)", "r²SCAN+rVV10": 1.05, "HSE06-D3(BJ)": 1.21, "rev-vdW-DF2": 1.02, "RPBE": 1.07}, {"member": "Si, bridging the two atoms of one dimer (Si and Si)", "note": "Its own record lists a doubt.", "r²SCAN+rVV10": 0.64, "HSE06-D3(BJ)": 0.8, "rev-vdW-DF2": 0.59, "RPBE": 0.62}], "agreement": {"margin": 0.03, "all methods but RPBE": {"on_each_member's_sign": {"agree": 2, "disagree": 0}, "on_each_pair's_order": {"agree": 1, "disagree": 0}}, "all methods": {"on_each_member's_sign": {"agree": 2, "disagree": 0}, "on_each_pair's_order": {"agree": 1, "disagree": 0}}, "HSE06-D3(BJ) against r²SCAN+rVV10": {"on_each_member's_sign": {"agree": 2, "disagree": 0}, "on_each_pair's_order": {"agree": 1, "disagree": 0}, "mean_difference": 0.16, "mean_absolute_difference_as_percent_of_the_mean_size": 18.9, "mean_absolute_difference_in_changes_between_members_as_percent_of_their_mean_size": 0.0}, "rev-vdW-DF2 against r²SCAN+rVV10": {"on_each_member's_sign": {"agree": 2, "disagree": 0}, "on_each_pair's_order": {"agree": 1, "disagree": 0}, "mean_difference": -0.04, "mean_absolute_difference_as_percent_of_the_mean_size": 4.7, "mean_absolute_difference_in_changes_between_members_as_percent_of_their_mean_size": 4.9}, "RPBE against r²SCAN+rVV10": {"on_each_member's_sign": {"agree": 2, "disagree": 0}, "on_each_pair's_order": {"agree": 1, "disagree": 0}, "mean_difference": 0.0, "mean_absolute_difference_as_percent_of_the_mean_size": 2.4, "mean_absolute_difference_in_changes_between_members_as_percent_of_their_mean_size": 9.8}}}, {"quantity": "the reaction energy, in eV", "methods_and_checks": ["Plane-wave PAW DFT on slabs in the DFT code, with no zero-point terms. A learned potential proposed the structures, r²SCAN+rVV10 converged them, and any other method is a single point on those. This sort of step missed our check against measurements. Against a barrier that we estimated from the measured lifetime of SiH₃ on Si(001) and an assumed prefactor, with zero-point terms added and the lowest of our mechanisms, r²SCAN+rVV10 was 0.34 eV too low (36% of its size). On the same structures the error was 0.34 eV (37%) in HSE06-D3(BJ), 0.53 eV (56%) in rev-vdW-DF2, 0.40 eV (43%) in RPBE. RPBE has no dispersion term, so can put a state that dispersion binds, as it does a large adsorbed molecule, far too high. The methods' agreement is therefore also counted without it."], "members": [{"member": "Ge, bridging the two atoms of one dimer (Ge and Ge)", "r²SCAN+rVV10": 0.14, "HSE06-D3(BJ)": 0.17, "rev-vdW-DF2": 0.05, "RPBE": 0.12}, {"member": "Si, bridging the two atoms of one dimer (Si and Si)", "note": "Its own record lists a doubt.", "r²SCAN+rVV10": -0.27, "HSE06-D3(BJ)": -0.16, "rev-vdW-DF2": -0.05, "RPBE": -0.09}], "agreement": {"margin": 0.03, "all methods but RPBE": {"on_each_member's_sign": {"agree": 2, "disagree": 0}, "on_each_pair's_order": {"agree": 1, "disagree": 0}}, "all methods": {"on_each_member's_sign": {"agree": 2, "disagree": 0}, "on_each_pair's_order": {"agree": 1, "disagree": 0}}, "HSE06-D3(BJ) against r²SCAN+rVV10": {"on_each_member's_sign": {"agree": 2, "disagree": 0}, "on_each_pair's_order": {"agree": 1, "disagree": 0}, "mean_difference": 0.07, "mean_absolute_difference_as_percent_of_the_mean_size": 34.1, "mean_absolute_difference_in_changes_between_members_as_percent_of_their_mean_size": 19.5}, "rev-vdW-DF2 against r²SCAN+rVV10": {"on_each_member's_sign": {"agree": 2, "disagree": 0}, "on_each_pair's_order": {"agree": 1, "disagree": 0}, "mean_difference": 0.065, "mean_absolute_difference_as_percent_of_the_mean_size": 75.6, "mean_absolute_difference_in_changes_between_members_as_percent_of_their_mean_size": 75.6}, "RPBE against r²SCAN+rVV10": {"on_each_member's_sign": {"agree": 2, "disagree": 0}, "on_each_pair's_order": {"agree": 1, "disagree": 0}, "mean_difference": 0.08, "mean_absolute_difference_as_percent_of_the_mean_size": 48.8, "mean_absolute_difference_in_changes_between_members_as_percent_of_their_mean_size": 48.8}}}]}